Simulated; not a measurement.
{"material": "amorphous C₆₁Si₃₉ at 2.719 g/cm³", "family": "covalent amorphous films", "design": {"base": "Si", "second": "C", "second_percent": 61, "third": null, "third_percent": 0, "fourth": null, "fourth_percent": 0, "packing": 101}, "nominal_atomic_percent": {"C": 61.0, "Si": 39.0}, "method": "One cell of this glass, which learned potentials quenched from the melt and DFT then relaxed. One cell's values scatter about the glass's. Springs hindered gas molecules from forming while it was hot, and where there is Si they also hinder any O from bonding to C or H. The density is an input. So fast a quench leaves far more dangling bonds than a real film has, and the composition may really crystallise or unmix. VASP then calculated the cells in r²SCAN+rVV10 at one k-point, without spin. A cell counts as relaxed if no force is over 0.15 eV/Å. A learned potential proposes how the ions follow a strain or a field, and directions in which it slides are pinned. That can leave one cell's modulus a fifth too high. The moduli are Voigt's averages, an upper bound. Neighbours are counted within 0.4 Å of the sum of their covalent radii but not across four-membered rings, and their means are over the atoms other than hydrogen. The mean bond length averages each kind of bond's median, and leaves out bonds to hydrogen. The formation energy is from the elements' crystals and molecules, whose runs had their own cutoff and k-meshes, with no correction. The electrons' responses are plain r²SCAN's. The spectrum is of independent electrons on a finer mesh, with the empty bands raised by HSE06's shift. The index is at 633 nm, from ε∞ in a finite field, with that spectrum's dispersion. A defect's absorption can pull a cell's index below √ε∞.", "check_against_measurements": {"summary": "Against measurements on deposited films, at their measured densities, this method's mean error, and its root-mean-square error in a change, were: Young's modulus 15% high and 31% (9 cases, and 4 with no value); index 31% high and 76% (10 cases, and 7 with no value); dielectric constant κ 4% low and 23% (13 cases, and 1 with no value). Over amorphous materials of all sorts, they were 1% high and 2% for 50 bond lengths, and 1% high and 13% for 53 coordination numbers. The index did no better than predicting no change. No formation energy or thermal conductivity was compared.", "properties": {"Young's modulus": {"bar": "missed, with an error in a change of 31%, against a bar of 22% and 143% for predicting no change", "least_change_taken_as_resolved": "37%"}, "dielectric constant κ": {"bar": "missed, with an error in a change of 23%, against a bar of 15% and 40% for predicting no change", "least_change_taken_as_resolved": "27%"}, "mean bond length": {"bar": "missed, with an error in a change of 2.7% among films, against a bar of 2% and 22% for predicting no change", "least_change_taken_as_resolved": "4%"}, "mean coordination number": {"bar": "missed, with an error in a change of 13% (15% among films), against a bar of 10% and 69% for predicting no change", "least_change_taken_as_resolved": "17%"}}, "failed": {"refractive index": "an error in a change of 76%, against a bar of 3.5% and 18% for predicting no change"}}, "atoms_in_the_cell": {"C": 61, "Si": 39}, "density_g_per_cm3": 2.719, "youngs_modulus_gpa": 290.439, "mean_coordination": 3.82, "mean_bond_length_angstrom": 1.861, "formation_energy_ev_per_atom": 0.369, "pressure_gpa": -11.503, "bulk_modulus_gpa": 140.638, "shear_modulus_gpa": 125.643, "hse06_gap_between_levels_at_gamma_ev": 0.505, "failures": ["It gave no response to a field. Its gap in r²SCAN is under 0.25 eV, which is too narrow for a finite field."], "structure_from_the_learned_potential": {"cubic_cell_side_angstrom": 10.374, "positions_angstrom": {"C": [[3.098, 2.972, 4.957], [10.22, 2.802, 2.236], [9.945, 7.378, 4.928], [3.618, 0.65, 6.911], [0.222, 8.532, 0.142], [10.024, 3.493, 6.897], [3.914, 3.421, 6.292], [8.853, 2.666, 4.025], [7.834, 4.215, 9.378], [7.79, 2.35, 6.969], [1.7, 0.494, 1.356], [9.208, 2.19, 9.052], [6.689, 1.572, 7.71], [9.214, 2.217, 7.532], [2.233, 3.373, 1.145], [3.972, 5.704, 4.931], [4.295, 9.869, 3.638], [2.231, 5.427, 5.024], [3.399, 7.688, 6.434], [0.961, 0.945, 8.719], [5.916, 3.785, 1.12], [7.093, 0.803, 1.806], [0.069, 7.639, 9.238], [5.087, 7.22, 2.311], [5.715, 6.565, 9.7], [4.05, 9.133, 10.124], [8.982, 9.628, 6.872], [6.626, 1.97, 9.26], [0.68, 1.047, 5.397], [4.155, 7.275, 5.236], [7.111, 9.04, 4.236], [3.911, 1.366, 9.998], [2.478, 6.804, 7.107], [3.845, 4.114, 8.918], [7.497, 9.472, 9.632], [7.152, 6.047, 3.859], [2.721, 6.563, 0.261], [7.595, 3.829, 6.56], [3.112, 0.09, 3.99], [8.391, 6.191, 0.917], [8.141, 7.565, 1.45], [0.026, 1.777, 9.576], [8.517, 0.267, 1.853], [4.593, 0.026, 10.305], [3.037, 3.388, 7.754], [7.141, 6.379, 5.427], [0.118, 0.065, 4.234], [4.568, 4.745, 5.925], [5.819, 1.754, 4.693], [0.422, 5.732, 2.55], [5.924, 8.806, 7.338], [5.207, 3.979, 2.448], [0.941, 4.939, 9.284], [7.946, 2.727, 9.735], [1.886, 3.93, 4.525], [8.83, 3.369, 2.6], [8.89, 4.58, 7.001], [2.912, 8.984, 9.117], [1.996, 8.044, 2.973], [1.934, 5.667, 6.472], [8.609, 4.953, 8.494]], "Si": [[5.074, 2.882, 9.895], [8.846, 5.35, 2.595], [0.139, 2.929, 5.147], [4.445, 7.38, 0.522], [6.976, 7.669, 2.872], [3.934, 9.206, 7.439], [1.581, 9.878, 3.075], [1.264, 4.02, 2.642], [1.03, 6.751, 4.041], [0.75, 2.125, 0.858], [4.465, 2.645, 3.477], [6.407, 0.342, 0.086], [5.268, 5.562, 3.29], [8.935, 6.399, 6.112], [9.748, 5.886, 9.655], [5.089, 1.773, 6.489], [6.273, 5.07, 6.468], [6.092, 0.17, 3.636], [1.309, 7.202, 1.43], [3.86, 8.086, 3.42], [7.316, 10.098, 7.743], [1.268, 4.305, 7.635], [6.136, 7.991, 5.61], [5.025, 5.448, 8.372], [2.585, 1.159, 5.371], [9.188, 9.076, 4.96], [6.841, 5.253, 0.199], [7.487, 2.649, 1.366], [8.819, 9.137, 0.727], [9.138, 7.944, 7.841], [1.458, 9.922, 10.036], [1.991, 7.269, 8.922], [7.437, 2.603, 5.123], [2.805, 1.548, 8.384], [3.184, 1.759, 1.4], [9.56, 1.173, 3.072], [2.48, 4.72, 10.231], [10.233, 0.674, 7.106], [6.817, 7.89, 8.812]]}}, "structure_relaxed_by_dft": {"cubic_cell_side_angstrom": 10.374, "positions_angstrom": {"C": [[3.076, 2.959, 4.935], [10.224, 2.789, 2.248], [9.913, 7.366, 4.888], [3.604, 0.646, 6.903], [0.231, 8.538, 0.167], [10.0, 3.471, 6.891], [3.891, 3.408, 6.263], [8.842, 2.683, 4.035], [7.897, 4.217, 9.446], [7.774, 2.345, 6.968], [1.717, 0.499, 1.372], [9.198, 2.185, 9.046], [6.673, 1.564, 7.704], [9.208, 2.212, 7.523], [2.244, 3.363, 1.127], [3.895, 5.683, 4.954], [4.304, 9.844, 3.654], [2.268, 5.411, 5.017], [3.427, 7.666, 6.436], [0.96, 0.91, 8.717], [5.902, 3.787, 1.135], [7.072, 0.789, 1.831], [0.076, 7.652, 9.231], [5.115, 7.221, 2.317], [5.754, 6.549, 9.717], [4.065, 9.127, 10.134], [8.966, 9.61, 6.863], [6.612, 1.98, 9.26], [0.673, 1.044, 5.404], [4.157, 7.254, 5.215], [7.131, 9.05, 4.246], [3.894, 1.37, 9.981], [2.548, 6.757, 7.139], [3.828, 4.15, 8.871], [7.493, 9.504, 9.631], [7.201, 6.075, 3.856], [2.728, 6.56, 0.27], [7.563, 3.832, 6.615], [3.112, 0.054, 4.016], [8.429, 6.25, 0.953], [8.098, 7.612, 1.395], [0.012, 1.766, 9.574], [8.524, 0.278, 1.848], [4.594, 0.028, 10.29], [3.056, 3.411, 7.709], [7.159, 6.403, 5.437], [0.099, 0.057, 4.241], [4.555, 4.705, 5.813], [5.803, 1.755, 4.69], [0.435, 5.718, 2.536], [5.907, 8.813, 7.339], [5.234, 3.976, 2.479], [0.921, 4.936, 9.286], [7.936, 2.72, 9.721], [1.883, 3.929, 4.506], [8.828, 3.381, 2.601], [8.891, 4.576, 7.02], [2.922, 8.968, 9.121], [1.999, 8.026, 2.967], [1.961, 5.644, 6.465], [8.606, 4.963, 8.516]], "Si": [[5.068, 2.895, 9.893], [8.858, 5.349, 2.647], [0.122, 2.931, 5.131], [4.456, 7.374, 0.531], [6.952, 7.705, 2.886], [3.942, 9.223, 7.451], [1.577, 9.859, 3.078], [1.268, 4.007, 2.637], [1.012, 6.757, 4.015], [0.748, 2.124, 0.849], [4.448, 2.609, 3.474], [6.396, 0.365, 0.102], [5.378, 5.572, 3.261], [8.961, 6.396, 6.143], [9.746, 5.923, 9.667], [5.079, 1.759, 6.477], [6.253, 5.079, 6.413], [6.096, 0.173, 3.65], [1.316, 7.2, 1.432], [3.85, 8.073, 3.422], [7.312, 10.102, 7.732], [1.223, 4.301, 7.629], [6.147, 7.998, 5.61], [4.966, 5.537, 8.377], [2.576, 1.153, 5.368], [9.156, 9.08, 4.956], [6.884, 5.262, 0.248], [7.505, 2.63, 1.355], [8.83, 9.193, 0.671], [9.137, 7.941, 7.854], [1.483, 9.919, 10.047], [1.986, 7.246, 8.934], [7.418, 2.609, 5.134], [2.789, 1.546, 8.371], [3.199, 1.749, 1.392], [9.55, 1.182, 3.088], [2.466, 4.72, 10.231], [10.221, 0.661, 7.108], [6.821, 7.904, 8.806]]}}, "run_times": ["melt and quenches on learned NEPs in LAMMPS, and an anneal on PET-MAD-S 1.6, 6 runs (100 atoms): 2,882 to 3,192 s each on 4 vCPUs (Intel Xeon).", "r²SCAN+rVV10 relaxation in VASP, 6 runs (100 atoms): 489 to 1,065 s each on 16 vCPUs (AMD EPYC, Intel Xeon).", "r²SCAN response to a field in VASP, 2 runs (100 atoms): 924 to 2,407 s each on 16 vCPUs (AMD EPYC).", "r²SCAN+rVV10 force constants in VASP, 2 runs (100 atoms): 596 to 604 s each on 16 vCPUs (AMD EPYC).", "r²SCAN+rVV10 elastic constants in VASP, 6 runs (100 atoms): 677 to 862 s each on 16 vCPUs (AMD EPYC).", "HSE06 levels in VASP, 4 runs (100 atoms): 81 to 105 s each on 16 vCPUs (AMD EPYC).", "r²SCAN optical spectrum in VASP, 4 runs (100 atoms): 297 to 447 s each on 16 vCPUs (AMD EPYC, Intel Xeon).", "r²SCAN response to a field in VASP, with no result, 2 runs: 43 to 81 s each on 16 vCPUs (AMD EPYC, Intel Xeon)."]}